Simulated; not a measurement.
{"formula": "Ba2CeGeO6", "space_group": "Fm-3m", "property": "relaxed structure and formation energy", "method": {"name": "r²SCAN", "program": "dft", "known_error": "On oxides and halides in our tests, it missed measured formation enthalpies by 0.07 eV per atom and volumes by 1% on average. Its competing phases and elements may have used any of our builds. Put on one zero, their energies agreed within 0.13 meV per atom in nine of ten, but about one magnetic run in fifty ended in another state."}, "notes": ["A learned potential took the relaxation's first steps, and DFT finished it. No distortion of lower symmetry was looked for, except any that an order of spins or orbitals brings, so the crystal may be unstable against one.", "The hull is built from a list of measured and predicted phases of these elements, in the same method. Most of those were relaxed by a learned potential and then loosely by DFT, which in a few left the potential's cell as it was.", "The formation energy is relative to bcc Ba, fcc Ce, diamond Ge and O₂ molecules.", "Our list of phases has no other structure of this formula, so none was compared.", "The gap in r²SCAN is typically 20 to 30% too narrow, by our tests."], "values": {"formation_energy_eV_per_atom": -2.954, "energy_above_hull_meV_per_atom": 64, "cohesive_energy_eV_per_atom": 5.85, "band_gap_eV": 2.25, "gap_is_direct": true, "least_direct_gap_eV": 2.25, "density_g_per_cm3": 6.75, "volume_Å3_per_atom": 14.36, "magnetic_order": "none", "dimensions_of_bonding": 3, "is_polar": false, "nearest_neighbours_Å": {"Ge–O": 1.92, "Ce–O": 2.23, "Ba–O": 2.94}, "neighbours": {"Ba": "12 O at 2.94 Å [BaO₁₂ cuboctahedron]", "Ce": "6 O at 2.23 Å [CeO₆ octahedron]", "Ge": "6 O at 1.92 Å [GeO₆ octahedron]", "O": "1 Ge at 1.92 Å, 1 Ce at 2.23 Å and 4 Ba at 2.94 Å"}, "shortest_distances_of_other_pairs_Å": {"Ba–Ce": 3.6, "Ba–Ge": 3.6}, "lowest_mixture_of_other_formulas": [{"formula": "Ba2GeO4", "space_group": "P2_1/c", "share_of_atoms": 0.7, "formation_energy_eV_per_atom": -2.717, "structure_is_from": "the Materials Project"}, {"formula": "CeO2", "space_group": "Fm-3m", "share_of_atoms": 0.3, "formation_energy_eV_per_atom": -3.718, "structure_is_from": "the Materials Project"}], "energy_above_that_mixture_meV_per_atom": 64}, "structure": {"cell": {"a": 8.312}, "sites": [["Ba", "8c", 0.25, 0.25, 0.25], ["Ce", "4a", 0, 0, 0], ["Ge", "4b", 0.5, 0.5, 0.5], ["O", "24e", 0.2685, 0, 0]], "relaxed_in": "r²SCAN", "before_relaxation": {"source": "a calculated one from the Alexandria database", "space_group": "Fm-3m", "cell": {"a": 8.402}, "sites": [["Ba", "8c", 0.25, 0.25, 0.25], ["Ce", "4a", 0, 0, 0], ["Ge", "4b", 0.5, 0.5, 0.5], ["O", "24e", 0.2672, 0, 0]]}}, "notes_on_the_results": {"notes": ["Through its 12 O, Ba shares faces with 6 Ba, 4 Ce and 4 Ge, and corners with 12 Ba. Through its 6 O, Ce shares faces with 8 Ba, and corners with 6 Ge. Through its 6 O, Ge shares faces with 8 Ba, and corners with 6 Ce.", "No moments survive from a start with parallel spins.", "The band gap is direct, at Γ. The conduction bands are as low at L, to within 0.01 eV."]}, "run_times": {"relaxation_and_ground_state": ["The learned potential PET-MAD, first guess at the structure, which DFT may not use (10 atoms): 20 s on 4 vCPUs (AMD EPYC).", "r²SCAN single point, 2 runs (10 atoms): 9 s (4×4×4 k-mesh, spin-polarised) and 9 s (7×7×7 k-mesh) on 4 vCPUs (Intel Xeon).", "r²SCAN relaxation (10 atoms, 4×4×4 k-mesh, 5 steps): 8 s on 4 vCPUs (Intel Xeon).", "r²SCAN single point with band energies, 2 runs (10 atoms, 4×4×4 k-mesh): 9 s (bands at 33 k-points) and 10 s (bands at 21 k-points) on 4 vCPUs (Intel Xeon).", "Together these used 4.3 vCPU-minutes."]}}